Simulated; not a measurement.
{"formula": "LaCuZnP2", "space_group": "P3m1", "property": "electric field gradients and quadrupole couplings", "method": {"name": "r²SCAN", "program": "dft", "known_error": "In our tests on 74 crystals, 83 quadrupole couplings of various elements lay typically 10% from the measured ones, and within 25% four times in five, though small ones can be far off."}, "notes": ["The gradients are for atoms at rest. Vzz is the tensor's principal value of largest size. A coupling is the size of eQVzz/h, for the isotope's tabulated quadrupole moment Q (Stone, IAEA, INDC(NDS)-0833, 2021). A site's number counts its element's sites in the structure's order."], "caution": "The crystal's structure or ground state is in some doubt; see the notes after the results.", "structure": {"cell": {"a": 4.055, "c": 6.789}, "sites": [["La", "1a", 0, 0, 0], ["Cu", "1b", "1/3", "2/3", 0.349], ["Zn", "1c", "2/3", "1/3", 0.6084], ["P", "1b", "1/3", "2/3", 0.7153], ["P", "1c", "2/3", "1/3", 0.2556]], "relaxed_in": "r²SCAN", "starting_structure": "a calculated one from the Alexandria database"}, "values": {"sites": {"La": {"Vzz_1e21_V_per_m2": -0.32, "asymmetry": 0.0, "isotope": "139La", "quadrupole_coupling_size_MHz": 1.6, "highest_NQR_line_MHz": 0.343}, "Cu": {"Vzz_1e21_V_per_m2": 2.38, "asymmetry": 0.0, "Vzz_axis": "along c (towards a neighbouring P)", "isotope": "63Cu", "quadrupole_coupling_size_MHz": 12.7, "highest_NQR_line_MHz": 6.34}, "Zn": {"Vzz_1e21_V_per_m2": -0.75, "asymmetry": 0.0, "isotope": "67Zn", "quadrupole_coupling_size_MHz": 2.22, "highest_NQR_line_MHz": 0.666}, "P1": {"Vzz_1e21_V_per_m2": -1.36, "asymmetry": 0.0}, "P2": {"Vzz_1e21_V_per_m2": 0.53, "asymmetry": 0.0}}}, "ground_state": {"method": "r²SCAN", "program": "dft", "energy_above_hull_meV_per_atom": 0, "magnetic_order": "none"}, "notes_on_the_results": {"notes": ["By Löwdin's projections, Cu's d orbitals hold 9.74 electrons, and dxy + dx²−y² − (dxz + dyz)/2 − dz² is +0.02, with z along the axis of Vzz. These counts move charge from anions to cations, so they compare only between sites with like neighbours, and to about 0.03 electron. A positive imbalance makes Vzz more positive, but uneven p orbitals, which aren't counted, often outweigh it.", "The remaining notes are on the crystal's structure and ground state.", "In r²SCAN, a gap as narrow as this crystal's is often half the real one, or less."]}, "run_times": {"this_property": ["r²SCAN single point with electric field gradients (5 atoms, 450 k-points): 10 s on 4 vCPUs (AMD EPYC).", "r²SCAN single point (5 atoms, 450 k-points): 12 s on 4 vCPUs (AMD EPYC).", "Together these used 88 vCPU-seconds."]}}